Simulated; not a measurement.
{"material": "amorphous SiO₂/largely crystalline HfO₂ with an oxide layer of 50% Ba and 50% Nd", "family": "dipole layers between amorphous silica and largely crystalline hafnia", "design": {"dopant": "Ba", "codopant": "Nd", "share": 50}, "added_cations_1e14_per_cm2": {"Ba": 3.63, "Nd": 3.63}, "method": "Learned potentials made this structure. NEP89 quenched the two films, and PET-MAD relaxed them, and then, with every mass set to 25 u, melted the middle of the stack at 5000 K, held it at 3200 K for 4.5 ps, cooled it to 1400 K in 9 ps and then to 100 K, and relaxed it. r²SCAN in our DFT code at 500 eV (PAW, Γ point, dipole correction) then relaxed it for up to 12 steps, towards 0.12 eV/Å. Atoms tagged 0 stayed where the potentials put them, and those tagged 2 moved as one body. The undoped stacks' and crystalline oxides' values were calculated beforehand in our DFT code, with the same PAW files. A threshold shift is the vacuum step of a blank, which is the same stack with a layer of HfO₂, less this stack's. The learned potential is poor for open 4f shells, so it melted La in place of Nd, and only the DFT relaxation tells the two apart. There Nd is trivalent, with its 4f electrons held in the core, so their levels are left out of the gap.", "check_against_measurements": "This method missed its check: for six elements, differences between mean shifts were 0.32 V off, where 0.25 was allowed and predicting no change gives 0.44. That supports a large change's direction, and not its size. The other quantities are unchecked. No measured shift was compared for Ba. No measured shift was compared for Nd.", "limits": "There is no silicon channel, gate metal or fixed charge, and the layer was put at the interface by hand. The potentials have no explicit long-range electrostatics. PET-MAD's energies favour large dipoles more than r²SCAN's do, so it probably exaggerates differences between layers. The slab's free faces can set its gap. The melt's height is fixed by an assumed volume for each oxide, which the added thickness mostly repeats.", "note": "This is one small glass. Its step scatters from glass to glass by 0.6 to 1.2 V, depending on the layer, so only the mean of many is a prediction. A state's shares are as our DFT code divides it among the atoms, and another division would give other shares.", "caution": "Some of these results are doubtful; see the notes after them.", "zero_of_the_shifts": "The blank only adds HfO₂ to HfO₂, which should shift nothing, yet its vacuum step lies 0.26 ± 0.05 V from that of the stack with no layer, for an unknown cause. So the zero of these shifts is unsure by about that much, and those from the blank were mostly more negative than the measured ones.", "threshold_shift_of_all_cells_V": {"mean": -1.04, "standard_error": 0.076, "cells": 128, "mean_from_the_stack_with_no_layer": -0.775}, "r2SCAN": {"vacuum_step_hafnia_less_silica_eV": 0.081, "slab_gap_eV": 3.518, "highest_filled_state_shares": {"Si": 0.0, "O": 0.9, "Hf": 0.01, "Ba": 0.02, "Nd": 0.06}, "lowest_empty_state_shares": {"Si": 0.09, "O": 0.55, "Hf": 0.01, "Ba": 0.04, "Nd": 0.31}, "threshold_shift_V": -1.682, "largest_force_left_eV_per_angstrom": 0.204, "dopants": {"Ba": {"effective_coordination_number": 6.07, "oxygen_bond_angstrom": 2.725, "share_of_its_oxygens_on_Si": 0.36, "share_of_its_oxygens_on_Hf": 0.64}, "Nd": {"effective_coordination_number": 4.99, "oxygen_bond_angstrom": 2.359, "share_of_its_oxygens_on_Si": 0.28, "share_of_its_oxygens_on_Hf": 0.72}}, "Si_O_Si_bridges": 45, "oxygens_on_one_Si": 6, "O_O_bonds": 0}, "structure_from_the_learned_potentials": {"cell_angstrom": [10.5, 10.5, 30.0], "elements": "Si Si Si Si O Si O O O O O O O O Si O Si O O O O Si Si O Si O Si Si O Si O Si O O Si O O Si Si O Si O O O Si O Si O O O O O O O O Si O O O Si O O O O O O Si O O O Si O O O O Hf Hf Hf O O Hf O Hf O Hf O O Hf O O Hf Hf O O Hf Hf O O Hf Hf O O O O Hf O O Hf O Hf O O Hf O O O O O O O Hf O O O O Hf Hf O O O O O Hf Hf O O O O O O O O Hf Hf O O Ba Ba O O O O Nd O O O Nd Nd Ba Ba Nd O", "tags": "101101010100101010011001100100000010100100011100110111110010110101011110122222222111122111122121111111221112212121212212111211212211122212122222111111111111111111", "positions_angstrom": [[5.068, 9.696, 12.105], [0.029, 0.477, 6.473], [3.905, 1.733, 11.921], [1.413, 0.933, 10.102], [0.359, 4.674, 5.834], [9.022, 1.574, 10.76], [9.82, 3.483, 7.856], [8.463, 1.505, 12.242], [0.684, 6.24, 8.044], [7.61, 7.72, 14.787], [0.181, 1.954, 5.822], [3.672, 9.9, 8.126], [10.096, 7.58, 10.298], [10.15, 7.222, 5.845], [4.396, 3.929, 9.785], [7.643, 7.976, 5.923], [10.294, 6.192, 9.414], [6.54, 6.491, 7.721], [8.519, 3.264, 5.553], [4.987, 10.025, 10.512], [1.024, 8.786, 12.194], [5.299, 6.483, 8.733], [2.772, 0.63, 7.524], [4.198, 5.047, 13.164], [7.483, 7.729, 13.168], [7.267, 3.893, 7.776], [9.726, 9.904, 8.994], [2.992, 5.14, 12.15], [4.418, 3.445, 8.225], [9.18, 8.419, 6.35], [9.658, 9.838, 5.674], [4.358, 3.107, 6.654], [4.987, 6.878, 5.642], [2.139, 1.494, 8.752], [0.155, 5.01, 12.13], [1.559, 10.446, 6.682], [6.341, 8.921, 12.713], [0.732, 6.16, 6.414], [6.57, 6.749, 6.133], [5.211, 7.935, 9.349], [3.713, 6.039, 6.305], [9.44, 8.628, 7.969], [3.912, 6.239, 7.909], [4.764, 2.651, 10.797], [4.138, 9.13, 9.464], [2.556, 6.69, 11.935], [8.556, 4.02, 8.73], [9.779, 0.637, 7.918], [5.065, 0.744, 12.616], [10.345, 6.492, 12.71], [2.232, 6.563, 5.912], [0.182, 1.79, 10.751], [5.461, 5.209, 9.788], [8.822, 8.517, 12.524], [8.4, 2.943, 9.983], [10.186, 7.88, 11.92], [7.074, 5.351, 5.482], [8.817, 5.601, 9.053], [9.601, 3.981, 12.695], [9.993, 3.36, 6.245], [0.359, 5.134, 10.509], [2.636, 0.938, 11.2], [3.708, 4.437, 5.957], [0.713, 10.002, 9.698], [3.584, 1.677, 6.565], [1.586, 4.488, 12.733], [7.146, 3.866, 6.151], [3.129, 4.521, 10.609], [2.813, 8.565, 10.189], [8.7, 0.082, 10.07], [2.518, 8.264, 11.75], [5.812, 2.971, 5.921], [1.51, 9.065, 17.17], [0.714, 6.738, 24.465], [7.717, 6.738, 24.458], [4.217, 0.119, 22.987], [5.966, 2.784, 24.088], [7.716, 0.121, 22.989], [5.966, 4.254, 22.695], [9.469, 6.783, 22.502], [9.466, 2.784, 24.094], [6.552, 0.633, 18.495], [1.002, 9.691, 18.988], [8.792, 2.886, 18.425], [8.633, 6.588, 16.736], [5.968, 6.782, 22.502], [9.467, 4.255, 22.703], [4.281, 4.7, 18.644], [4.267, 0.832, 20.742], [4.21, 5.984, 20.692], [7.7, 9.514, 19.029], [7.717, 5.369, 22.984], [7.712, 3.932, 24.515], [0.722, 5.649, 20.903], [0.717, 5.371, 22.99], [7.605, 4.27, 19.296], [9.029, 5.722, 18.634], [7.993, 8.035, 20.433], [3.954, 2.838, 15.175], [2.35, 1.77, 20.375], [6.08, 5.759, 18.84], [7.368, 5.068, 16.479], [2.463, 1.535, 22.505], [2.465, 9.507, 22.704], [9.444, 1.638, 20.29], [0.742, 0.296, 20.893], [4.911, 1.366, 15.973], [0.714, 0.122, 22.99], [5.968, 1.532, 22.504], [6.099, 7.04, 20.376], [2.463, 6.786, 22.506], [9.013, 2.025, 15.241], [4.216, 5.37, 22.986], [9.549, 0.062, 18.934], [4.218, 6.736, 24.46], [0.36, 7.829, 19.587], [9.466, 9.506, 22.698], [4.217, 3.929, 24.513], [0.538, 2.772, 20.168], [5.967, 9.504, 22.698], [6.105, 1.564, 20.274], [7.654, 0.273, 20.844], [7.696, 5.547, 20.901], [0.716, 1.489, 24.465], [1.902, 2.824, 15.518], [9.509, 6.676, 20.382], [2.466, 2.783, 24.09], [8.237, 8.381, 17.488], [7.715, 9.18, 24.515], [0.713, 9.181, 24.516], [4.181, 4.328, 16.658], [2.609, 5.96, 18.491], [2.316, 6.883, 20.291], [2.465, 8.034, 24.092], [4.217, 9.178, 24.514], [0.717, 3.932, 24.518], [4.131, 7.423, 15.867], [7.717, 1.489, 24.464], [2.712, 8.711, 19.775], [4.216, 1.487, 24.459], [2.466, 4.256, 22.701], [9.466, 1.535, 22.508], [5.967, 8.032, 24.088], [9.465, 8.033, 24.088], [3.289, 2.434, 13.201], [3.188, 3.374, 19.55], [6.96, 3.871, 12.312], [4.206, 9.891, 17.658], [5.866, 3.207, 18.927], [5.794, 8.627, 19.312], [7.737, 2.84, 20.733], [2.17, 0.83, 18.659], [5.53, 5.95, 15.026], [6.992, 6.329, 12.661], [10.397, 6.08, 16.16], [3.708, 8.956, 12.608], [2.004, 7.081, 16.41], [7.098, 2.664, 16.54], [0.723, 3.719, 17.757], [7.591, 0.214, 14.267], [0.358, 2.414, 13.958], [5.882, 3.479, 14.645]]}, "structure_after_r2SCAN": {"cell_angstrom": [10.5, 10.5, 30.0], "elements": "Si Si Si Si O Si O O O O O O O O Si O Si O O O O Si Si O Si O Si Si O Si O Si O O Si O O Si Si O Si O O O Si O Si O O O O O O O O Si O O O Si O O O O O O Si O O O Si O O O O Hf Hf Hf O O Hf O Hf O Hf O O Hf O O Hf Hf O O Hf Hf O O Hf Hf O O O O Hf O O Hf O Hf O O Hf O O O O O O O Hf O O O O Hf Hf O O O O O Hf Hf O O O O O O O O Hf Hf O O Ba Ba O O O O Nd O O O Nd Nd Ba Ba Nd O", "tags": "101101010100101010011001100100000010100100011100110111110010110101011110122222222111122111122121111111221112212121212212111211212211122212122222111111111111111111", "positions_angstrom": [[5.091, 9.838, 12.023], [0.029, 0.477, 6.473], [3.889, 1.87, 11.878], [1.372, 0.985, 10.116], [0.359, 4.674, 5.834], [8.941, 1.57, 10.776], [9.82, 3.483, 7.856], [8.29, 1.554, 12.209], [0.684, 6.24, 8.044], [7.713, 8.262, 14.534], [0.181, 1.954, 5.822], [3.672, 9.9, 8.126], [10.236, 7.583, 10.225], [10.15, 7.222, 5.845], [4.443, 3.916, 9.78], [7.643, 7.976, 5.923], [10.312, 6.167, 9.405], [6.54, 6.491, 7.721], [8.519, 3.264, 5.553], [4.998, 10.14, 10.432], [1.153, 8.754, 12.216], [5.299, 6.483, 8.733], [2.772, 0.63, 7.524], [4.057, 5.324, 13.29], [7.594, 8.123, 12.919], [7.267, 3.893, 7.776], [9.726, 9.904, 8.994], [2.967, 5.152, 12.14], [4.418, 3.445, 8.225], [9.18, 8.419, 6.35], [9.658, 9.838, 5.674], [4.358, 3.107, 6.654], [4.987, 6.878, 5.642], [2.139, 1.494, 8.752], [0.131, 5.011, 12.088], [1.559, 10.446, 6.682], [6.509, 9.318, 12.537], [0.732, 6.16, 6.414], [6.57, 6.749, 6.133], [5.221, 7.94, 9.359], [3.713, 6.039, 6.305], [9.44, 8.628, 7.969], [3.912, 6.239, 7.909], [4.851, 2.631, 10.727], [4.174, 9.164, 9.45], [2.544, 6.662, 11.709], [8.556, 4.02, 8.73], [9.779, 0.637, 7.918], [4.884, 0.809, 12.646], [10.269, 6.503, 12.605], [2.232, 6.563, 5.912], [0.108, 1.8, 10.739], [5.48, 5.219, 9.782], [8.979, 8.706, 12.269], [8.375, 2.955, 9.961], [10.302, 7.91, 11.838], [7.074, 5.351, 5.482], [8.817, 5.601, 9.053], [9.62, 3.98, 12.713], [9.993, 3.36, 6.245], [0.34, 5.069, 10.468], [2.584, 1.067, 11.229], [3.708, 4.437, 5.957], [0.702, 10.031, 9.717], [3.584, 1.677, 6.565], [1.555, 4.536, 12.692], [7.146, 3.866, 6.151], [3.188, 4.47, 10.638], [2.823, 8.638, 10.131], [8.666, 0.085, 10.032], [2.608, 8.238, 11.673], [5.812, 2.971, 5.921], [1.588, 10.476, 16.552], [0.884, 8.074, 23.955], [7.887, 8.074, 23.948], [4.387, 1.455, 22.477], [6.136, 4.12, 23.578], [7.886, 1.457, 22.479], [6.136, 5.59, 22.185], [9.638, 8.119, 21.992], [9.635, 4.119, 23.584], [6.736, 1.877, 18.0], [1.116, 10.997, 18.438], [9.026, 4.089, 17.98], [8.787, 7.696, 16.324], [6.137, 8.118, 21.992], [9.637, 5.59, 22.194], [4.435, 5.93, 18.21], [4.438, 2.096, 20.239], [4.372, 7.282, 20.19], [7.896, 10.756, 18.534], [7.887, 6.705, 22.475], [7.882, 5.267, 24.005], [0.908, 6.966, 20.401], [0.886, 6.707, 22.48], [7.777, 5.556, 18.712], [9.288, 6.937, 18.191], [8.193, 9.317, 19.914], [4.057, 3.732, 14.88], [2.503, 3.025, 19.896], [6.213, 7.043, 18.325], [7.608, 6.011, 16.345], [2.633, 2.871, 21.995], [2.635, 10.843, 22.194], [9.598, 2.95, 19.768], [0.899, 1.572, 20.366], [5.134, 2.264, 15.582], [0.884, 1.457, 22.481], [6.138, 2.867, 21.995], [6.282, 8.298, 19.882], [2.632, 8.121, 21.997], [8.981, 2.424, 15.165], [4.386, 6.706, 22.476], [9.694, 1.326, 18.406], [4.388, 8.072, 23.95], [0.51, 9.097, 18.984], [9.635, 10.842, 22.189], [4.387, 5.265, 24.003], [0.715, 4.06, 19.711], [6.137, 10.839, 22.188], [6.281, 2.85, 19.801], [7.834, 1.565, 20.328], [7.859, 6.839, 20.361], [0.886, 2.825, 23.956], [2.035, 3.563, 15.349], [9.695, 7.963, 19.888], [2.636, 4.119, 23.581], [8.308, 9.601, 16.906], [7.885, 10.516, 24.005], [0.883, 10.517, 24.006], [4.228, 5.323, 16.298], [2.759, 7.215, 18.007], [2.481, 8.176, 19.798], [2.635, 9.37, 23.582], [4.387, 10.514, 24.004], [0.886, 5.267, 24.008], [4.294, 8.358, 15.49], [7.886, 2.824, 23.954], [2.832, 9.989, 19.214], [4.385, 2.823, 23.95], [2.636, 5.592, 22.192], [9.635, 2.87, 21.998], [6.136, 9.368, 23.578], [9.635, 9.368, 23.578], [3.422, 2.827, 13.038], [3.344, 4.67, 19.171], [7.061, 4.144, 12.246], [4.341, 11.1, 17.347], [6.013, 4.445, 18.451], [5.989, 9.908, 18.864], [7.893, 4.145, 20.209], [2.329, 2.112, 18.165], [5.669, 6.69, 14.844], [6.983, 6.719, 12.566], [10.579, 7.375, 15.709], [3.872, 8.852, 12.482], [2.153, 8.402, 16.074], [7.298, 3.547, 16.286], [0.977, 5.029, 17.362], [7.336, 0.557, 14.529], [0.428, 2.612, 14.142], [6.107, 4.369, 14.488]]}, "notes_on_the_results": {"known_limit": "Where our DFT code holds a lanthanide's 4f shell in the core, it uses pslibrary's PAW files with an added f projector. That projector was set by agreement with VASP, so a repeat in VASP isn't wholly independent. "}, "run_times": ["melt and quench of 2 cells with the learned potential PET-MAD, 64 runs (162 atoms): 2,136 to 4,537 s each on 4 vCPUs (AMD EPYC, Intel Xeon).", "r²SCAN relaxation in our DFT code, 128 runs (162 atoms): 134 to 1,223 s each on 16 vCPUs (AMD EPYC, Intel Xeon).", "HSE06 single point in our DFT code, 4 runs (162 atoms): 414 to 756 s each on 16 vCPUs (AMD EPYC, Intel Xeon)."]}